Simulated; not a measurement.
{"formula": "Cu2PtAl", "space_group": "I-4m2", "property": "optical response and colour of a metal", "method": {"name": "r²SCAN", "program": "dft", "known_error": "In our tests on 21 metals, its reflectance near 633 nm missed the measured one by 4 percentage points in the median, but by 19 to 28 in copper, TiN and AuAl₂, and in an earlier test by 38 in VN."}, "notes": ["The spectrum is that of independent particles, without local fields or spin–orbit coupling. The free electrons' damping isn't calculated, but taken as 0.1 eV. The transitions between bands are smeared by 0.1 eV, and their lifetimes, which would smooth peaks and dips, are left out.", "A reflectance is a flat surface's at normal incidence, and the colour is that of its mirror reflection in daylight. They and ε are means over polarisations. The film is free-standing and has that mean ε, and the sunlight is AM1.5G. The sphere is far smaller than the wavelength, and a value for a range is a mean over photon energy.", "r²SCAN puts the filled d bands of Cu too high, so any transitions from them begin too low, in a true metal by some tenths of an eV.", "The lowest plasmon is taken as the first energy at which ε₁ rises through zero with an ε₂ under 2, or under 5 if that zero is sharp. The strongest peak of energy loss can lie far higher. Over 8 eV ε₁ often grazes zero, so the plasmon can be many eV wide, and another zero could have counted. Its energy hasn't been tested against measurement."], "structure": {"cell": {"a": 3.763, "c": 7.336}, "sites": [["Cu", "2a", 0, 0, 0], ["Cu", "2c", 0, 0.5, 0.25], ["Pt", "2b", 0, 0, 0.5], ["Al", "2d", 0, 0.5, 0.75]], "relaxed_in": "r²SCAN", "starting_structure": "a calculated one from the Alexandria database"}, "values": {"unscreened_plasma_energy_of_free_electrons_eV": 7.13, "least_unscreened_plasma_energy_over_polarisations_eV": 6.32, "polarisation_of_plasmon_and_onset": "along c", "lowest_plasmon_eV": 18.17, "interband_onset_eV": null, "reflectance_percent": {"450 nm": 49, "550 nm": 61, "633 nm": 68, "650 nm": 69}, "permittivity_at_633_nm": {"ε1": -11, "ε2": 13}, "interband_ε2": {"0.5 eV": 40, "0.75 eV": 37, "1 eV": 33, "1.25 eV": 19, "1.5 eV": 16, "2 eV": 12, "3 eV": 8.3, "5 eV": 6.1}, "plasmonic_quality_−ε1/ε2_at_633_nm": 0.86, "colour_CIELAB": {"L*": 82, "a*": 2, "b*": 12, "C*": 12}, "sunlight_absorbed_by_an_opaque_piece_percent": 30, "daylight_through_a_10_nm_film_percent": 36, "width_of_hyperbolic_range_eV": 0.0, "absorption_of_a_small_sphere_in_water_um2_per_um3": {"400 to 700 nm": 25, "700 to 1350 nm": 3.5}, "mean_interband_ε2_from_800_to_2500_nm": 29}, "ground_state": {"method": "r²SCAN", "program": "dft", "energy_above_hull_meV_per_atom": 46, "magnetic_order": "none"}, "notes_on_the_results": {"notes": ["The free electrons' plasma energy is 7.13 eV (6.3 across c and 8.5 along c). The plasmon is given for light polarised along c, where the crystal conducts best. That polarisation's ε₁ first rises through zero at 3.03 eV, but with an ε₂ of 7.8 that is too damped to count as a plasmon. The lowest zero that is sharp, or has little loss, is the plasmon at 18.17 eV.", "Up to 8 eV, the mean ε₂ of the transitions between bands has a local peak of 40 at 0.6 eV. For light polarised along c, the ε₂ of the transitions between bands is already over 1 at 0.3 eV, the lowest energy that is looked at, so no onset is given. A clear window, in which it stays under 1 just above the plasmon, is looked for only where the plasmon lies under 5 eV.", "At 633 nm, depending on the polarisation, it reflects 67% across c and 71% along c, a contrast of 4 points.", "The absorption of a small sphere of it in water has no strong, clear peak between 0.5 and 5 eV, but rises to 67 μm² per μm³ by 5 eV. The sphere's plasmon needs ε₁ near −3.5 and a small ε₂.", "From 4.62 eV to 5.29 eV, ε₁ is negative for one polarisation and positive for another, and that is the widest of several such stretches. But to count as hyperbolic it has to be larger in size than ε₂ in both, and no such range is 0.05 eV wide. Within that stretch it comes nearest at 4.84 eV, where ε is 0.38 + 6.6i across c and −0.97 + 5.8i along c."]}, "run_times": {"this_property": ["r²SCAN single point with independent-particle optics (4 atoms, 1,024 k-points, 54 bands, k·p interpolation between the k-points): 46 s on 4 vCPUs (AMD EPYC)."]}}